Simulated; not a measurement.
{"formula": "Li2AgNbS4", "space_group": "Pmn2_1", "property": "electric field gradients and quadrupole couplings", "method": {"name": "r²SCAN", "program": "dft", "known_error": "In our tests on 74 crystals, 83 quadrupole couplings of various elements lay typically 10% from the measured ones, and within 25% four times in five, though small ones can be far off."}, "notes": ["The gradients are for atoms at rest. Vzz is the tensor's principal value of largest size. A coupling is the size of eQVzz/h, for the isotope's tabulated quadrupole moment Q (Stone, IAEA, INDC(NDS)-0833, 2021). A site's number counts its element's sites in the structure's order.", "The remaining notes are on the crystal's structure and ground state.", "r²SCAN puts Cu's and Ag's filled d levels too high, so such a compound's gap is typically 0.6 to 1.1 eV too narrow, and can close."], "structure": {"cell": {"a": 7.933, "b": 6.874, "c": 6.541}, "sites": [["Li", "4b", 0.2475, 0.1679, 0], ["Ag", "2a", 0, 0.3485, 0.4939], ["Nb", "2a", 0, 0.6744, 0.0022], ["S", "2a", 0, 0.3559, 0.1061], ["S", "2a", 0, 0.6897, 0.6538], ["S", "4b", 0.2358, 0.8288, 0.1226]], "relaxed_in": "r²SCAN", "starting_structure": "a calculated one from the Alexandria database"}, "values": {"sites": {"Li": {"Vzz_1e21_V_per_m2": 0.023, "asymmetry": 0.44, "isotope": "7Li", "quadrupole_coupling_size_MHz": 0.022, "highest_NQR_line_MHz": 0.011}, "Ag": {"Vzz_1e21_V_per_m2": 2.83, "asymmetry": 0.28}, "Nb": {"Vzz_1e21_V_per_m2": -0.62, "asymmetry": 0.47, "Vzz_axis": "at 82° to its shortest bond (to S)", "isotope": "93Nb", "quadrupole_coupling_size_MHz": 4.77, "highest_NQR_line_MHz": 0.781}, "S1": {"Vzz_1e21_V_per_m2": 3.27, "asymmetry": 0.69, "isotope": "33S", "quadrupole_coupling_size_MHz": 5.48, "highest_NQR_line_MHz": 2.95}, "S2": {"Vzz_1e21_V_per_m2": 3.07, "asymmetry": 0.71, "isotope": "33S", "quadrupole_coupling_size_MHz": 5.16, "highest_NQR_line_MHz": 2.79}, "S3": {"Vzz_1e21_V_per_m2": 3.09, "asymmetry": 0.45, "isotope": "33S", "quadrupole_coupling_size_MHz": 5.18, "highest_NQR_line_MHz": 2.68}}}, "ground_state": {"method": "r²SCAN", "program": "dft", "energy_above_hull_meV_per_atom": 9, "magnetic_order": "none"}, "notes_on_the_results": {"notes": ["By Löwdin's projections, Nb's d orbitals hold 3.77 electrons, and dxy + dx²−y² − (dxz + dyz)/2 − dz² is −0.03, with z along the axis of Vzz. These counts move charge from anions to cations, so they compare only between sites with like neighbours, and to about 0.03 electron. A positive imbalance makes Vzz more positive, but uneven p orbitals, which aren't counted, often outweigh it."]}, "run_times": {"this_property": ["r²SCAN single point with electric field gradients (16 atoms, 120 k-points): 40 s on 4 vCPUs (Intel Xeon).", "r²SCAN single point (16 atoms, 120 k-points): 47 s on 4 vCPUs (Intel Xeon).", "Together these used 5.8 vCPU-minutes."]}}